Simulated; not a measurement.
{"formula": "AgHf2(PO4)3", "space_group": "R-3c", "property": "Raman spectrum", "method": {"name": "harmonic modes at Γ, from force constants, Born charges and Raman tensors by perturbation theory in r²SCAN, with Placzek's formula for a powder's areas at 532 nm and 300 K, off resonance", "program": "The DFT code, with our own scripts for the modes, their symmetries and their areas", "known_error": "In our tests on 40 insulators, half of 110 measured Raman lines were met within 1.4%, and nine in ten within 7%; the line of largest area was the one that is measured strongest in 8 of 10 crystals (whose spectra we took from memory), and no efficiency was set against a measured one."}, "notes": ["Strongest means of largest area. Widths aren't calculated, and a narrow line may stand taller.", "Only a few kinds of bond are examined in naming a mode's motion, so it may also stretch others.", "The values leave out spin–orbit coupling.", "The remaining notes are on the crystal's structure and ground state.", "r²SCAN puts Cu's and Ag's filled d levels too high, so such a compound's gap is typically 0.8 to 1.5 eV too narrow, and can close."], "caution": "Some of these results are doubtful; see the notes after them.", "values": {"lines_allowed_by_symmetry": 25, "strongest_line_cm-1": 1045, "strongest_line_percent_of_area": 21, "strongest_line_efficiency_1e-9_per_cm_per_sr": 47, "total_efficiency_1e-9_per_cm_per_sr": 220, "lines": [{"frequency_cm-1": 62, "symmetry": "Eg", "area_percent_of_strongest": 10, "kinetic_energy_and_motion": "O 70%, Hf 29%; turns PO₄ groups"}, {"frequency_cm-1": 101, "symmetry": "Eg", "area_percent_of_strongest": 7, "kinetic_energy_and_motion": "O 41%, Hf 40%, P 19%"}, {"frequency_cm-1": 103, "symmetry": "A1g", "area_percent_of_strongest": 30, "kinetic_energy_and_motion": "Hf 76%, O 17%"}, {"frequency_cm-1": 125, "symmetry": "Eg", "area_percent_of_strongest": 19, "kinetic_energy_and_motion": "O 53%, Hf 43%"}, {"frequency_cm-1": 145, "symmetry": "Eg", "area_percent_of_strongest": 13, "kinetic_energy_and_motion": "O 70%, P 20%; shifts PO₄ groups"}, {"frequency_cm-1": 181, "symmetry": "A1g", "area_percent_of_strongest": 8, "kinetic_energy_and_motion": "O 91%; turns PO₄ groups"}, {"frequency_cm-1": 189, "symmetry": "Eg", "area_percent_of_strongest": 34, "kinetic_energy_and_motion": "O 84%; turns PO₄ groups"}, {"frequency_cm-1": 219, "symmetry": "Eg", "area_percent_of_strongest": 3, "kinetic_energy_and_motion": "O 54%, Hf 45%"}, {"frequency_cm-1": 275, "symmetry": "A1g", "area_percent_of_strongest": 6, "kinetic_energy_and_motion": "O 74%, Hf 17%; shifts PO₄ groups"}, {"frequency_cm-1": 285, "symmetry": "Eg", "area_percent_of_strongest": 18, "kinetic_energy_and_motion": "O 81%; shifts PO₄ groups"}, {"frequency_cm-1": 315, "symmetry": "Eg", "area_percent_of_strongest": 18, "kinetic_energy_and_motion": "O 77%; shifts PO₄ groups"}, {"frequency_cm-1": 403, "symmetry": "Eg", "area_percent_of_strongest": "<1", "kinetic_energy_and_motion": "O 97%; bends PO₄ groups"}, {"frequency_cm-1": 420, "symmetry": "A1g", "area_percent_of_strongest": 21, "kinetic_energy_and_motion": "O 96%; bends PO₄ groups"}, {"frequency_cm-1": 428, "symmetry": "Eg", "area_percent_of_strongest": 20, "kinetic_energy_and_motion": "O 99%; bends PO₄ groups"}, {"frequency_cm-1": 434, "symmetry": "A1g", "area_percent_of_strongest": 11, "kinetic_energy_and_motion": "O 98%; bends PO₄ groups"}, {"frequency_cm-1": 552, "symmetry": "Eg", "area_percent_of_strongest": "<1", "kinetic_energy_and_motion": "O 57%, P 43%; bends PO₄ groups"}, {"frequency_cm-1": 574, "symmetry": "Eg", "area_percent_of_strongest": "<1", "kinetic_energy_and_motion": "O 65%, P 32%; bends PO₄ groups"}, {"frequency_cm-1": 577, "symmetry": "A1g", "area_percent_of_strongest": 3, "kinetic_energy_and_motion": "O 63%, P 33%; bends PO₄ groups"}, {"frequency_cm-1": 631, "symmetry": "Eg", "area_percent_of_strongest": 10, "kinetic_energy_and_motion": "O 64%, P 35%; bends PO₄ groups"}, {"frequency_cm-1": 1011, "symmetry": "Eg", "area_percent_of_strongest": 53, "kinetic_energy_and_motion": "O 61%, P 39%; stretches P–O antisymmetrically"}, {"frequency_cm-1": 1024, "symmetry": "Eg", "area_percent_of_strongest": 28, "kinetic_energy_and_motion": "O 68%, P 32%; stretches P–O antisymmetrically"}, {"frequency_cm-1": 1044, "symmetry": "A1g", "area_percent_of_strongest": 6, "kinetic_energy_and_motion": "O 61%, P 39%; stretches P–O antisymmetrically"}, {"frequency_cm-1": 1045, "symmetry": "Eg", "area_percent_of_strongest": 100, "kinetic_energy_and_motion": "O 67%, P 33%; stretches P–O antisymmetrically"}, {"frequency_cm-1": 1066, "symmetry": "Eg", "area_percent_of_strongest": 27, "kinetic_energy_and_motion": "O 91%; stretches P–O"}, {"frequency_cm-1": 1088, "symmetry": "A1g", "area_percent_of_strongest": 30, "kinetic_energy_and_motion": "O 100%; stretches P–O symmetrically"}], "optical_modes_by_where_symmetry_allows_them": {"Raman": "8A1g + 17Eg", "infrared": "9A2u + 18Eu", "neither Raman nor infrared": "9A1u + 9A2g"}, "mean_electronic_permittivity": 2.94}, "structure": {"cell": {"a": 8.83, "c": 22.731}, "sites": [["Ag", "6b", 0, 0, 0], ["Hf", "12c", 0, 0, 0.1451], ["P", "18e", 0.2895, 0, 0.25], ["O", "36f", 0.0177, 0.2, 0.195], ["O", "36f", 0.0247, 0.195, 0.9121]], "relaxed_in": "r²SCAN", "starting_structure": "a calculated one from the Materials Cloud three-dimensional crystals database, as copied in the data set Massive Atomic Diversity"}, "ground_state": {"method": "r²SCAN", "program": "dft", "energy_above_hull_meV_per_atom": 0, "magnetic_order": "none"}, "notes_on_the_results": {"notes": ["For the three strongest lines, the sites with at least 15% of the kinetic energy are: O1 (67%) and P (33%) in the Eg line at 1045 cm⁻¹; O2 (59%) and P (39%) in the Eg line at 1011 cm⁻¹; O2 (47%) and O1 (37%) in the Eg line at 189 cm⁻¹. An element's sites are numbered in the structure's order.", "The lowest frequency is too near zero to tell whether the crystal would distort, since for such a vibration a real one under 20 cm⁻¹ can't be told from an imaginary one.", "A separate calculation of its harmonic spectrum, by frozen waves, found no imaginary mode at its own wavevectors."]}, "run_times": {"this_property": ["r²SCAN DFPT Γ-point phonons, permittivity and Born charges with their ground state (36 atoms, 25 k-points, further k-points of its own for the field's response): 2.9 min on 16 vCPUs (Intel Xeon).", "r²SCAN DFPT Raman tensors and χ⁽²⁾ with their ground state (36 atoms, 2×2×2 k-mesh, 3×3×3 k-mesh for the density and further k-points of its own for the field's response): 87 s on 16 vCPUs (AMD EPYC).", "Together these used 69 vCPU-minutes."]}}